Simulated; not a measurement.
{"formula": "Y4CuAg", "space_group": "P4/mmm", "property": "orbital make-up of the electronic states", "method": {"name": "r²SCAN, with Löwdin's projections of the states", "program": "our DFT code", "known_error": "In our tests on 61 crystals, our DFT code and VASP agreed within 0.05 eV on a centre and 1 point on a share nine times in ten, but another choice of orbitals often changes a share by 10 to 60% of itself, and typically moves a centre by 0.1 eV, or by 0.3 for an early metal's d and 0.7 for a metal's p."}, "notes": ["Our DFT code projects the states on free atoms' orbitals, made orthogonal by Löwdin's method, and our own script averages over energy, so counts and shares are approximate.", "A shell's centre is the mean energy of the middle 80% of its filled states, over all its element's atoms, and its marks are the means around their 10% and 90% points. Its count includes its share of the bonds, so a formally empty shell has one too.", "Energies are from the Fermi level, and states are counted down to −12 eV, or −17 for Y 4d. A shell may have gaps between its marks, so its centre is a mean and needn't be a level. Weight in a distant band can pull a mark far out, and the centre too.", "Densities of states are of both spins, and are converged to about 5%, except beside narrow peaks and in dips. Those at the Fermi level are averaged over about 0.1 eV, so beside a steep edge they take in its tail.", "The rest of the states lies in shells that aren't named, such as most elements' outer s, or in no orbital, as between the atoms. Most metals' empty p shells aren't projected on, so their neighbours' counts and shares take in part of that weight.", "The d shell of Y is wide enough to take in part of the neighbours' states, so its weight in the filled states and at the Fermi level can be too high.", "The remaining notes are on the crystal's structure and ground state.", "r²SCAN can give a metal moments that are too large, or that the real one lacks, and can choose the wrong order."], "structure": {"cell": {"a": 3.555, "c": 12.416}, "sites": [["Y", "2g", 0, 0, 0.35], ["Y", "2h", 0.5, 0.5, 0.1353], ["Cu", "1a", 0, 0, 0], ["Ag", "1d", 0.5, 0.5, 0.5]], "relaxed_in": "r²SCAN", "starting_structure": "a calculated one from the Alexandria database"}, "values": {"filled_shells": {"Y 4d": {"electrons_per_atom": 2.1, "centre_eV": -1.38, "lower_mark_eV": -3.8, "upper_mark_eV": -0.3}, "Cu 3d": {"electrons_per_atom": 9.7, "centre_eV": -3.16, "lower_mark_eV": -3.4, "upper_mark_eV": -2.7}, "Ag 4d": {"electrons_per_atom": 9.7, "centre_eV": -5.3, "lower_mark_eV": -5.6, "upper_mark_eV": -4.9}}, "states_at_the_fermi_level_per_eV_per_atom": 0.79, "mean_states_per_eV_per_atom_in_ranges_from_the_fermi_level": {"−1.5 to 0 eV": 0.8, "−0.3 to 0 eV": 0.55, "0 to 0.3 eV": 1.37, "0 to 1.5 eV": 1.05}, "shares_at_the_fermi_level_percent": {"Y 4d": 74, "Cu 3d": 3, "Ag 4d": 1, "the rest": 21}, "states_at_the_fermi_level_per_eV_per_atom_of_its_element": {"Y 4d": 0.88, "Cu 3d": 0.15, "Ag 4d": 0.071}}, "ground_state": {"method": "r²SCAN", "program": "our DFT code", "energy_above_hull_meV_per_atom": 46, "magnetic_order": "antiferromagnetic"}, "notes_on_the_results": {"notes": ["Within 1.5 eV of the Fermi level the density of states, per eV and atom and averaged over about 0.1 eV, is highest (1.47) at +0.15 eV. Within 1.5 eV of the Fermi level it is lowest (0.52) at −0.15 eV."]}, "run_times": {"this_property": ["Our DFT code, r²SCAN single point with density of states (6 atoms, 300 k-points, 2,166-point k-mesh for the density of states, spin-polarised): 64 s on 16 vCPUs (AMD EPYC)."]}}